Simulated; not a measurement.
{"formula": "NaVF4", "space_group": "P2_1/c", "property": "magnetic ordering temperature, exchange couplings and magnons", "method": {"name": "r²SCAN+U (U = 1 eV on V) fit to collinear orders' energies, with a classical Monte Carlo", "program": "The DFT code and UppASD 6.0.2", "known_error": "On oxides and fluorides with a U it was mostly too low, and came within a quarter of the measured ordering temperature for 7 of 9 in our first test but only 1 of 11 in a second, where it gave 0.1 to 2 times the measured one, and it was far too high for a ferromagnetic iodide."}, "notes": ["The couplings are from the energies of collinear orders, with the relaxed crystal held. 16 runs were made, in cells of up to 48 atoms. The k-meshes have 16 to 32 points.", "The Curie–Weiss temperature is much rougher than an ordering temperature, and can have the wrong sign where couplings compete.", "A coupling's neighbours are the number of such pairs that an atom of its first site has, on average.", "With the same couplings, quantum spins S would have mean-field and Curie–Weiss temperatures (S + 1)/S times as large as these classical ones.", "With a U the couplings and magnons may still be too strong. Classical spins order too low, which can hide that in the temperature.", "The remaining notes are on the crystal's structure and ground state.", "In our tests on five chlorides and bromides, the gap in r²SCAN with a U was up to 1.5 eV too narrow. We have tested no fluoride, whose gap may be several eV too narrow.", "r²SCAN+U can choose the wrong magnetic order, or give one to a crystal that really has none."], "caution": "Some of these results are doubtful; see the notes after them.", "values": {"neel_temperature_K": 11, "mean_field_temperature_K": 25, "curie_weiss_temperature_K": -8.1, "model_keeps_the_order": true, "magnon_bandwidth_meV": 8.1, "fastest_magnon_speed_km_per_s": 2.4, "mean_spins_with_what_they_induce_μB": {"V": 2.0}, "chief_couplings": [{"pair": "V–V", "distance_Å": 3.75, "neighbours": 2, "spins": "parallel", "J_meV": 0.96}, {"pair": "V–V", "distance_Å": 3.78, "neighbours": 2, "spins": "opposed", "J_meV": -2.09}, {"pair": "V–V", "distance_Å": 5.29, "neighbours": 2, "spins": "parallel", "J_meV": 0.11}, {"pair": "V–V", "distance_Å": 5.48, "neighbours": 1, "spins": "opposed", "J_meV": -0.06}]}, "structure": {"cell": {"a": 7.836, "b": 5.285, "c": 7.549, "beta": 100.88}, "sites": [["Na", "4e", 0.1413, 0.216, 0.3839], ["V", "4e", 0.3281, 0.7421, 0.1978], ["F", "4e", 0.1254, 0.545, 0.1887], ["F", "4e", 0.1931, 0.0243, 0.1178], ["F", "4e", 0.3271, 0.6274, 0.9464], ["F", "4e", 0.4572, 0.066, 0.7969]], "relaxed_in": "r²SCAN+U (U = 1 eV on V)", "starting_structure": "a calculated one from the Materials Project"}, "ground_state": {"method": "r²SCAN+U", "program": "dft", "energy_above_hull_meV_per_atom": 0, "magnetic_order": "antiferromagnetic"}, "notes_on_the_results": {"notes": ["They are fitted to E = −Σ J e·e over pairs of unit vectors, so a positive J favours parallel spins. There are 8 couplings, out to 6.0 Å, which take in those of longer bonds. Of the couplings, 4 are too small to tell from none, and taken as none. The fit misses the energies by 0.01 meV per spin, where those energies span 6.1 meV per spin.", "All of one atom's couplings add up to: V +6.36 meV. In such a sum each counts as positive where it favours this order. In the model, parallel spins lie 4.2 meV per spin above this order, with the structure held.", "In the model this order is stable against every small turn, so no spiral, canting or other order lies lower.", "In one direction its order has next to no stiffness, since its layers or chains are hardly coupled or since couplings cancel, and a lone layer or chain of such spins never quite orders. So the Monte Carlo's figure is only an estimate: the temperature at which the order spreads across the finite sample that was simulated, or across one of its layers. Whether and where the real crystal orders would depend on its anisotropy and on quantum fluctuations, which are left out.", "The magnons are from linear spin-wave theory without anisotropy. The long waves' speed in the slowest direction couldn't be settled."]}, "run_times": {"this_property": ["r²SCAN+U single point, 3 runs (24 atoms, 32 k-points, spin-polarised): 34 to 51 s each on 4 vCPUs (AMD EPYC), summing to 2.0 min.", "r²SCAN+U single point, 13 runs (spin-polarised): from 15 s (48 atoms, 18 k-points) to 32 s (48 atoms, 16 k-points) on 16 vCPUs (AMD EPYC), summing to 5.1 min.", "UppASD, classical Heisenberg Monte Carlo temperature scan with the model's ground state and spin waves (4 spins and 14 couplings per cell, supercells of some thousands of spins): 21 s on 16 vCPUs (Intel Xeon).", "Together these used 96 vCPU-minutes."]}}